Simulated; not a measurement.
{"formula": "TaCo3In2", "space_group": "P4/mmm", "property": "magnetic ground state among collinear orders", "method": {"name": "r²SCAN", "program": "dft", "known_error": "On metals of V to Ni other than oxides and halides in our tests, it told rightly whether a magnet has a net moment or is an antiferromagnet in 82 of 96, made strong magnets' net moments 14% too large on average, and gave moments to 13 of 22 that have no magnetic order. Its competing phases and elements may have used any of our builds. Put on one zero, their energies agreed within 0.13 meV per atom in nine of ten, but about one magnetic run in fifty ended in another state."}, "notes": ["The moments are spins alone, and a site's is that within a sphere whose radius is about 0.4 of its atom's shortest bond.", "A label such as Co1 counts that element's sites, in the structure's order.", "The values with spin–orbit coupling rest on a further run, with no atom moved and the spins started along c. All the others leave it out.", "r²SCAN puts the magnetic metals Cr, Fe and Co too low in energy beside many of their compounds, so one that has been made can seem unstable, most of all where that element is among its competing phases.", "Plain r²SCAN's moments in the antiferromagnetic metals that we tested were about right where the measured ones are large, but 1 to 2 μB too high where those are about 2 μB or less. Plain r²SCAN also gives moments, small or large, to many metals that have no magnetic order."], "caution": "Some of these results are doubtful; see the notes after them.", "structure": {"cell": {"a": 3.115, "c": 9.208}, "sites": [["Ta", "1a", 0, 0, 0], ["Co", "1d", 0.5, 0.5, 0.5], ["Co", "2h", 0.5, 0.5, 0.1483], ["In", "2g", 0, 0, 0.3321]], "relaxed_in": "r²SCAN", "starting_structure": "a guess, made by putting other elements into a known structure and scaling its cell"}, "values": {"magnetic_order": "antiferromagnetic", "kind_of_order_is_decided_in_this_method": true, "net_moment_μB_per_formula_unit": 0.0, "site_moments_μB": {"Co1": [1.11, -1.11], "Co2": [1.18, -1.18]}, "with_spin_orbit": {"sizes_of_spin_moments_μB": {"Co": 1.14}}, "without_it_on_the_same_k_points": {"sizes_of_spin_moments_μB": {"Co": 1.15}}, "list_of_orders": [{"order": "spins opposed in none of the Co2–Co2 pairs at 2.83 Å, half of the Co1–Co1 pairs at 3.09 Å and none of the Co1–Co2 pairs at 3.26 Å", "energy_meV_per_magnetic_atom": -15.0}, {"order": "spins opposed in all of the Co2–Co2 pairs at 2.83 Å, half of the Co1–Co1 pairs at 3.09 Å and none of the Co1–Co2 pairs at 3.26 Å", "energy_meV_per_magnetic_atom": -13.0}, {"order": "the ground state's order (spins opposed in all of the Co2–Co2 pairs at 2.83 Å, none of the Co1–Co1 pairs at 3.09 Å and none of the Co1–Co2 pairs at 3.26 Å)", "energy_meV_per_magnetic_atom": -11.2}, {"order": "parallel spins", "energy_meV_per_magnetic_atom": 0}]}, "ground_state": {"method": "r²SCAN", "program": "dft", "energy_above_hull_meV_per_atom": 89}, "notes_on_the_results": {"notes": ["By their coarse meshes of k-points, the list's energies can be several meV off.", "Spins are opposed in all of the Co2–Co2 pairs at 2.73 Å and in none of the Co1–Co1 pairs at 3.12 Å. The spins form (001) layers 2.7 to 3.2 Å apart, three up and three down.", "This is the lowest state found from 18 collinear starts. The list's distances and energies, per Co, are from rougher runs with fewer k-points, on the structure relaxed from parallel spins. With the two compared states relaxed and with the full k-points, this state lies 21 meV per Co below parallel spins. The order that is lowest in the list ends 3.7 meV per Co above this one. The list leaves out further states, from −6.8 up."]}}